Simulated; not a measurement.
{"formula": "SrNiGe2", "space_group": "Cmcm", "property": "phonon spectrum", "method": {"name": "harmonic phonons by finite displacements in r²SCAN", "program": "The DFT code for the forces and phonopy 4.13 for the interpolation, with our own scripts for the force constants and sums", "known_error": "In our tests on crystals that r²SCAN makes metals without moments, the entropy at 298 K was typically 2% from the measured one and at worst 13% too low (13 crystals), the highest optical frequency at Γ, without any longitudinal shift, typically 4% and at worst 14% (14), and the zone's boundary wasn't tested."}, "notes": ["The force constants are from frozen waves at 13 distinct wavevectors, on a superlattice that is at least 12 Å across.", "The electrons are smeared by 0.15 eV, which weakens any anomaly that comes from the Fermi surface.", "The sums over the modes are given whether or not the crystal survives to each temperature, and leave out anharmonicity, thermal expansion and the electrons' part.", "The k-points can move a metal's low modes far: in our tests a denser mesh raised one by half in one metal, and made a large imaginary one real in another.", "An instability that the Fermi surface causes between the calculated wavevectors could be missed, as could a weak one to a uniform strain.", "The Debye temperature is that of a Debye spectrum with the same mean frequency, and can lie far from the usual one, which rests on the sound waves.", "The dispersion's lines are in the reciprocal axes of the conventional cell, and run from Γ up to the wave that doubles the primitive cell. A point with * is interpolated, which is least sure for the lowest branches, and can make a real mode imaginary.", "Wavevectors q are in the reciprocal axes of the conventional cell. After ≡ comes the shortest equivalent one."], "values": {"has_imaginary_modes": false, "highest_frequency_cm-1": 244, "optical_frequencies_at_gamma_cm-1": [86, 95, 98, 101, 111, 115, 130, 138, 140, 146, 148, 160, 161, 164, 179, 191, 206, 224, 225, 239, 243], "frequencies_at_zone_boundary_cm-1": {"q = (1, 0, 0) ≡ (0, 1, 0)": [48, 52, 60, 64, 86, 94, 100, 104, 110, 130, 135, 145, 146, 148, 152, 155, 161, 191, 204, 206, 219, 226, 240, 243], "q = (0, 0, 1/2)": [74, 74, 99, 99, 99, 99, 111, 111, 117, 117, 131, 131, 151, 151, 166, 166, 181, 181, 195, 195, 216, 216, 233, 233], "q = (1, 0, 1/2) ≡ (0, 1, 1/2)": [77, 77, 93, 93, 104, 104, 108, 108, 119, 119, 133, 133, 156, 156, 167, 167, 180, 180, 188, 188, 218, 218, 233, 233], "q = (1/2, 1/2, 1/2)": [78, 78, 83, 83, 105, 105, 118, 118, 127, 127, 131, 131, 138, 138, 165, 165, 173, 173, 194, 194, 213, 213, 233, 233], "q = (1/2, 1/2, 0)": [80, 84, 84, 89, 91, 110, 111, 112, 114, 128, 129, 132, 141, 155, 159, 166, 173, 183, 198, 199, 220, 237, 237, 239]}, "dispersion_cm-1": {"(ζ, 0, 0)": {"ζ = 0": [0, 0, 0, 86, 95, 98, 101, 111, 115, 130, 138, 140, 146, 148, 160, 161, 164, 179, 191, 206, 224, 225, 239, 243], "ζ = 1/4*": [47, 52, 76, 90, 96, 104, 105, 119, 119, 126, 126, 136, 141, 151, 155, 168, 173, 182, 187, 202, 225, 228, 239, 242], "ζ = 1/2": [79, 83, 84, 89, 91, 110, 112, 112, 114, 128, 129, 131, 143, 155, 161, 161, 175, 183, 198, 199, 220, 236, 237, 239], "ζ = 3/4*": [63, 66, 67, 84, 93, 100, 111, 118, 119, 124, 130, 135, 140, 142, 156, 158, 176, 183, 201, 206, 218, 229, 240, 242], "ζ = 1": [48, 52, 60, 64, 86, 94, 100, 104, 110, 130, 135, 145, 146, 148, 152, 155, 161, 191, 204, 206, 219, 226, 240, 243]}, "(0, ζ, 0)": {"ζ = 0": [0, 0, 0, 86, 95, 98, 101, 111, 115, 130, 138, 140, 146, 148, 160, 161, 164, 179, 191, 206, 224, 225, 239, 243], "ζ = 1/4*": [14, 15, 23, 84, 92, 95, 102, 112, 118, 129, 139, 140, 147, 148, 157, 160, 161, 186, 191, 206, 224, 225, 239, 243], "ζ = 1/2": [27, 29, 46, 77, 83, 96, 104, 111, 123, 123, 136, 142, 147, 149, 150, 158, 161, 191, 195, 205, 223, 225, 240, 243], "ζ = 3/4*": [40, 43, 67, 68, 72, 99, 104, 109, 110, 128, 135, 145, 146, 148, 151, 156, 161, 191, 203, 204, 220, 226, 240, 243], "ζ = 1": [48, 52, 60, 64, 86, 94, 100, 104, 110, 130, 135, 145, 146, 148, 152, 155, 161, 191, 204, 206, 219, 226, 240, 243]}, "(0, 0, ζ)": {"ζ = 0": [0, 0, 0, 86, 95, 98, 101, 111, 115, 130, 138, 140, 146, 148, 160, 161, 164, 179, 191, 206, 224, 225, 239, 243], "ζ = 1/8*": [27, 28, 47, 91, 97, 98, 100, 109, 117, 133, 137, 139, 142, 153, 158, 162, 167, 178, 192, 202, 223, 225, 236, 242], "ζ = 1/4*": [48, 55, 89, 94, 100, 100, 102, 103, 119, 125, 132, 138, 146, 151, 156, 166, 176, 180, 192, 194, 221, 223, 232, 239], "ζ = 3/8*": [63, 79, 85, 100, 100, 106, 109, 112, 116, 119, 128, 140, 141, 150, 155, 172, 183, 188, 188, 190, 216, 220, 231, 236], "ζ = 1/2": [74, 74, 99, 99, 99, 99, 111, 111, 117, 117, 131, 131, 151, 151, 166, 166, 181, 181, 195, 195, 216, 216, 233, 233]}}, "density_of_states": {"bin_width_cm-1": 20, "percent_of_modes": [0, 1, 2, 6, 12, 15, 15, 12, 10, 9, 6, 11, 1]}, "mean_frequency_cm-1": 146, "mean_frequency_by_element_cm-1": {"Sr": 127, "Ni": 168, "Ge": 146}, "debye_temperature_of_the_mean_frequency_K": 281, "widest_gap_cm-1": 0, "zero_point_energy_meV_per_atom": 27.2, "vibrational_free_energy_meV_per_atom": {"50 K": 27, "100 K": 23, "200 K": 2, "298 K": -30, "600 K": -172, "1000 K": -420}, "vibrational_entropy_J_per_K_mol_atoms": {"50 K": 3.5, "100 K": 12.5, "200 K": 26.6, "298 K": 35.9, "600 K": 52.9, "1000 K": 65.5}, "isochoric_heat_capacity_J_per_K_mol_atoms": {"50 K": 8.2, "100 K": 17.3, "200 K": 22.6, "298 K": 23.8, "600 K": 24.7, "1000 K": 24.8}, "isochoric_specific_heat_at_298_K_J_per_g_K": 0.327, "mean_on_site_force_constant_N_per_m": {"Sr": 88, "Ni": 108, "Ge": 102}, "rms_displacement_along_one_axis_at_298_K_Å": {"Sr": 0.085, "Ni": 0.089, "Ge": 0.089}, "rms_displacement_along_one_axis_at_0_K_Å": {"Sr": 0.041, "Ni": 0.045, "Ge": 0.043}, "rms_displacement_by_axis_at_298_K_Å": {"Sr": {"a": 0.085, "b": 0.086, "c": 0.085}, "Ni": {"a": 0.095, "b": 0.087, "c": 0.085}, "Ge": {"a": 0.101, "b": 0.082, "c": 0.083}}}, "structure": {"cell": {"a": 4.402, "b": 17.165, "c": 4.179}, "sites": [["Sr", "4c", 0, 0.1077, 0.25], ["Ni", "4c", 0, 0.3178, 0.25], ["Ge", "4c", 0, 0.4565, 0.25], ["Ge", "4c", 0, 0.7493, 0.25]], "relaxed_in": "r²SCAN", "starting_structure": "a calculated one from the Materials Project"}, "ground_state": {"method": "r²SCAN", "program": "dft", "energy_above_hull_meV_per_atom": 0, "magnetic_order": "none"}, "notes_on_the_results": {"notes": ["The zone's boundary is listed only where a wave doubles the cell. The softest mode there has 51% of its kinetic energy on Ge, 30% on Ni and 19% on Sr, and moves the atoms mostly along a.", "The spectrum has no gap wider than 6 cm⁻¹."]}, "run_times": {"this_property": ["r²SCAN single point (8 atoms, 576 k-points): 26 s on 4 vCPUs (AMD EPYC).", "r²SCAN single point, 73 runs: from 20 s (8 atoms, 576 k-points) to 7.8 min (64 atoms, 72 k-points) on 16 vCPUs, summing to 3.4 h.", "phonopy, phonon spectrum and thermal properties from given force constants (8 atoms): 1 s on 4 vCPUs (AMD EPYC).", "phonopy, phonon density of states from given force constants (8 atoms): 1 s on 4 vCPUs (AMD EPYC).", "phonopy, phonon dispersion from given force constants (8 atoms): 1 s on 4 vCPUs (AMD EPYC).", "Together these used 54 vCPU-hours."]}}